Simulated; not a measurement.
{"formula": "CrO", "space_group": "Cccm", "property": "electric field gradients and quadrupole couplings", "method": {"name": "r²SCAN+U (U = 1 eV on Cr)", "program": "dft", "known_error": "In our tests on 74 crystals, none a known magnet or with a U, 83 quadrupole couplings lay typically 10% from the measured ones, but small ones can be far off, and in four salts with nearly degenerate d orbitals Fe's Mössbauer splittings were mostly 1.6 to 3 times too large."}, "notes": ["The gradients are for atoms at rest. Vzz is the tensor's principal value of largest size. A coupling is the size of eQVzz/h, for the isotope's tabulated quadrupole moment Q (Stone, IAEA, INDC(NDS)-0833, 2021).", "The gradients are those of the magnetic state, whose order, uneven filling of the orbitals or slight distortion can give a site a gradient or an asymmetry that the structure's symmetry forbids. Where it makes a site's atoms differ, the largest is given. An NQR line leaves out the hyperfine field of that order, which would split it.", "The remaining notes are on the crystal's structure and ground state.", "In our tests on oxides, the gap in r²SCAN with a U missed measured ones by 0.5 eV on average, and was about as often too wide as too narrow.", "r²SCAN+U can choose the wrong magnetic order, or give one to a crystal that really has none."], "caution": "The crystal's structure or ground state is in some doubt; see the notes after the results.", "structure": {"cell": {"a": 4.144, "b": 4.237, "c": 5.355}, "sites": [["Cr", "4e", 0.25, 0.25, 0], ["O", "4a", 0, 0, 0.25]], "relaxed_in": "r²SCAN+U (U = 1 eV on Cr)", "starting_structure": "a calculated one from the Materials Project"}, "values": {"sites": {"Cr": {"Vzz_1e21_V_per_m2": 7.96, "asymmetry": 0.24, "isotope": "53Cr", "quadrupole_coupling_size_MHz": 28.9, "highest_NQR_line_MHz": 14.6}, "O": {"Vzz_1e21_V_per_m2": -0.25, "asymmetry": 0.54, "Vzz_axis": "along b", "isotope": "17O", "quadrupole_coupling_size_MHz": 0.155, "highest_NQR_line_MHz": 0.044}}}, "ground_state": {"method": "r²SCAN+U", "program": "dft", "energy_above_hull_meV_per_atom": 79, "magnetic_order": "antiferromagnetic"}, "notes_on_the_results": {"notes": ["By Löwdin's projections, O's p orbital along the axis of Vzz holds 1.72 electrons, and the two across it 1.70 each on average. These counts move charge from anions to cations, so they compare only between sites with like neighbours, and to about 0.03 electron. In our tests an imbalance of under 0.2 electron followed the gradient poorly.", "The remaining notes are on the crystal's structure and ground state.", "The crystal's relaxation began in space group C2/c with 4 atoms in the primitive cell, and ended within 0.03 Å of the higher symmetry of space group Cccm.", "The lowest calculated mixture of competing phases rests on the fitted energy of Cr, with which that metal's compounds are usually off by 0.1 eV for each of its atoms, and seldom by over 0.3. Alloys and other metal-rich compounds of Cr are left out in r²SCAN+U, and one of them might lower the mixture.", "In rougher runs, whose k-points may differ, another magnetic order has nearly the lowest one's energy, and a gap in r²SCAN+U that is about 0.5 eV wider.", "The electrons with a U may settle in several states, and this is the lowest that a search found in this cell."]}, "run_times": {"this_property": ["r²SCAN+U single point with electric field gradients (8 atoms, 392 k-points, spin-polarised): 26 s on 4 vCPUs (AMD EPYC).", "r²SCAN+U single point (8 atoms, 392 k-points, spin-polarised): 36 s on 4 vCPUs (AMD EPYC).", "Together these used 4.1 vCPU-minutes."]}}